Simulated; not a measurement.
{"formula": "CaYAu4", "space_group": "Amm2", "property": "orbital make-up of the electronic states", "method": {"name": "r²SCAN, with Löwdin's projections of the states", "program": "our DFT code", "known_error": "In our tests on 61 crystals, our DFT code and VASP agreed within 0.05 eV on a centre and 1 point on a share nine times in ten, but another choice of orbitals often changes a share by 10 to 60% of itself, and typically moves a centre by 0.1 eV, or by 0.3 for an early metal's d and 0.7 for a metal's p."}, "notes": ["Our DFT code projects the states on free atoms' orbitals, made orthogonal by Löwdin's method, and our own script averages over energy, so counts and shares are approximate.", "A shell's centre is the mean energy of the middle 80% of its filled states, over all its element's atoms, and its marks are the means around their 10% and 90% points. Its count includes its share of the bonds, so a formally empty shell has one too.", "Energies are from the Fermi level, and states are counted down to −12 eV, or −17 for Y 4d. A shell may have gaps between its marks, so its centre is a mean and needn't be a level. Weight in a distant band can pull a mark far out, and the centre too.", "Densities of states are of both spins, and are converged to about 5%, except beside narrow peaks and in dips. Those at the Fermi level are averaged over about 0.1 eV, so beside a steep edge they take in its tail.", "The empty d shell of Ca is projected on for the shares, and not for the counts.", "The d shells of Ca and Y are wide enough to take in part of the neighbours' states, so their weight in the filled states and at the Fermi level can be too high.", "These states are calculated without spin–orbit coupling, which would split Au 5d."], "caution": "Some of these results are doubtful; see the notes after them.", "values": {"filled_shells": {"Y 4d": {"electrons_per_atom": 2.2, "centre_eV": -3.08, "lower_mark_eV": -5.9, "upper_mark_eV": -0.3}, "Au 5d": {"electrons_per_atom": 9.7, "centre_eV": -4.6, "lower_mark_eV": -5.7, "upper_mark_eV": -3.4}}, "states_at_the_fermi_level_per_eV_per_atom": 0.5, "mean_states_per_eV_per_atom_in_ranges_from_the_fermi_level": {"−1.5 to 0 eV": 0.32, "−0.3 to 0 eV": 0.44, "0 to 0.3 eV": 0.51, "0 to 1.5 eV": 0.48}, "shares_at_the_fermi_level_percent": {"Y 4d": 30, "Ca 3d": 14, "Au 5d": 8, "the rest": 48}, "states_at_the_fermi_level_per_eV_per_atom_of_its_element": {"Ca 3d": 0.42, "Y 4d": 0.92, "Au 5d": 0.059}}, "structure": {"cell": {"a": 4.821, "b": 3.803, "c": 14.036}, "sites": [["Ca", "2a", 0, 0, 0], ["Y", "2b", 0.5, 0, 0.2103], ["Au", "2a", 0, 0, 0.3305], ["Au", "2a", 0, 0, 0.6695], ["Au", "2b", 0.5, 0, 0.5419], ["Au", "2b", 0.5, 0, 0.8759]], "relaxed_in": "r²SCAN", "starting_structure": "a calculated one from the Alexandria database"}, "ground_state": {"method": "r²SCAN", "program": "our DFT code", "energy_above_hull_meV_per_atom": 109, "magnetic_order": "none"}, "notes_on_the_results": {"notes": ["Within 1.5 eV of the Fermi level the density of states, per eV and atom and averaged over about 0.1 eV, is highest (0.53) at +1.15 eV. Within 1.5 eV of the Fermi level it is lowest (0.20) at −0.75 eV.", "The rest of the states lies in shells that aren't named, such as most elements' outer s, or in no orbital, as between the atoms. At the Fermi level it is so large that the named shells are a poor description. Most metals' empty p shells aren't projected on, so their neighbours' counts and shares take in part of that weight."]}, "run_times": {"this_property": ["Our DFT code, r²SCAN single point with density of states, 2 runs (6 atoms, 800 k-points, 4,536-point k-mesh for the density of states): 34 to 59 s each on 16 vCPUs.", "Of these, the runs added for the analysis of the shells (methods run: r²SCAN) used 16 vCPU-minutes.", "Of these, the runs added for the analysis of the Fermi level (methods run: r²SCAN) used 9.1 vCPU-minutes.", "A calculation may also rest on runs that weren't added for it."]}}